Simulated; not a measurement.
{"formula": "BaSrZn2Sn2", "space_group": "P-3m1", "property": "surface energy and work function", "of": {"face": "(1 0 -1 0)", "termination": "Zn (out of ZnSn), with Sn (out of ZnSn) at 1.34 Å and BaSr at 2.69 Å beneath it as cut"}, "method": {"name": "r²SCAN on a slab", "program": "dft", "known_error": "In our r²SCAN tests, work functions were 0.2 eV too low on average and up to 0.7 (37 faces of 16 crystals), and five elements' mean surface energies within 21% of measurement; compounds' are untested."}, "notes": ["The surface stress is rough: in our test on one face of a metal, it went from 0.8 to 1.9 N/m with the mesh and the thickness.", "The cut isn't flat, but goes round some atoms.", "The slab is bare and stoichiometric. A learned potential (PET-OMat) chose its cut and starting positions, from which r²SCAN relaxed it. A reconstruction may have been missed, and no other thickness was tried.", "The values leave out spin–orbit coupling."], "values": {"surface_energy_J_per_m2": 0.71, "work_function_eV": 3.19, "tensile_surface_stress_averaged_over_directions_N_per_m": 0.1, "outer_atoms_move_out_from_slab_middle_A": {"Zn": -0.37}}, "structure": {"cell": {"a": 4.652, "c": 9.57}, "sites": [["Ba", "1a", 0, 0, 0], ["Sr", "1b", 0, 0, 0.5], ["Zn", "2d", "1/3", "2/3", 0.2667], ["Sn", "2d", "1/3", "2/3", 0.74]], "relaxed_in": "r²SCAN", "starting_structure": "a calculated one from the Open Quantum Materials Database", "slab": {"atoms": 24, "thickness_A": 16.1, "surface_cell": {"a": 4.65, "b": 9.57, "gamma": 90.0}}}, "ground_state": {"method": "r²SCAN", "program": "dft", "energy_above_hull_meV_per_atom": 0, "magnetic_order": "none"}, "notes_on_the_results": {"notes": ["The cut breaks 9.0 Ba–Zn (3.70 Å), 9.0 Sr–Zn (3.49 Å), 4.5 Ba–Sn (3.66 Å), 4.5 Sr–Sn (3.53 Å) and 4.5 Zn–Sn (2.69 Å) bonds per nm², for the two new faces together."]}, "run_times": {"this_property": ["The learned potential PET-OMat, first guess at the structure, which DFT may not use (6 atoms): 11 s on 4 vCPUs (AMD EPYC).", "The learned potential PET-OMat, screening and relaxations of candidate slabs, 3 runs (at most 112 atoms): from 54 s (1 face) to 5.1 min (13 faces) on 16 vCPUs (AMD EPYC), summing to 7.1 min.", "r²SCAN relaxation in a fixed cell, 4 runs (cell with vacuum): from 95 s (24 atoms, 40 k-points, 4 steps) to 8.2 min (30 atoms, 24 k-points, 19 steps) on 16 vCPUs, summing to 14 min.", "r²SCAN single point, 5 runs: from 37 s (12 atoms, 588 k-points) to 98 s (24 atoms, 72 k-points, cell with vacuum) on 16 vCPUs, summing to 5.1 min.", "r²SCAN single point, 2 runs (6 atoms): 61 s (1,224 k-points) and 80 s (1,320 k-points) on 4 vCPUs (AMD EPYC).", "Together these used 7.2 vCPU-hours.", "These runs were for 4 cuts of its faces together."]}}